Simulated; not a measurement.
{"material": "amorphous Ta₆₂Hf₁₇Ge₁₁Si₁₀ oxide", "nominal_atomic_percent": {"Ge": 3.32, "Hf": 5.14, "O": 69.79, "Si": 3.02, "Ta": 18.73}, "how_its_cells_were_made": "The learned potential PET-MAD-S 1.6 cooled 6 melts of about 98 atoms (starting temperature 4100 to 4400 K) at 89 to 98 K/ps, with its pressure corrected to DFT's, to 45% of their starting temperature, and then to 300 K in a few ps. VASP, in r²SCAN+rVV10 without spin, then relaxed each glass's atoms and volume at 0 K. Springs kept the hot anions from pairing. So fast a quench leaves more disorder than a real glass has, and the composition may really crystallise or unmix.", "cell": "Number 5 of 6. One cell's values scatter about the glass's.", "atoms_in_the_cell": {"Ge": 3, "Hf": 5, "O": 67, "Si": 3, "Ta": 18}, "structure": {"method": "A learned potential's quench, last relaxed in r²SCAN+rVV10 by our DFT code.", "cubic_cell_side_angstrom": 11.236, "positions_angstrom": {"Ge": [[4.95, 2.53, 8.73], [3.88, 7.18, 4.01], [9.15, 2.12, 6.45]], "Hf": [[7.92, 6.16, 7.53], [2.54, 6.45, 8.58], [4.23, 9.86, 1.77], [10.92, 7.97, 11.16], [11.07, 6.21, 2.73]], "O": [[2.44, 9.95, 2.92], [6.35, 2.37, 1.4], [7.75, 4.58, 0.76], [2.75, 10.48, 0.53], [6.82, 4.23, 3.23], [2.42, 7.95, 4.59], [7.78, 6.67, 4.68], [5.61, 10.87, 0.52], [1.65, 4.94, 9.71], [0.13, 0.56, 1.49], [9.57, 7.31, 7.05], [9.29, 4.96, 6.45], [8.11, 5.57, 9.37], [10.85, 1.99, 6.58], [4.1, 5.88, 9.91], [4.82, 3.27, 5.25], [1.79, 10.73, 5.86], [7.46, 11.12, 9.74], [0.83, 8.02, 1.72], [3.71, 0.88, 5.28], [6.52, 1.02, 4.6], [8.34, 2.97, 5.21], [8.5, 0.79, 0.76], [8.38, 1.81, 8.01], [0.3, 6.2, 4.83], [4.72, 0.15, 2.87], [6.8, 10.44, 6.88], [4.96, 7.17, 5.45], [5.12, 4.78, 1.28], [0.76, 4.2, 7.05], [4.76, 1.08, 7.79], [2.07, 3.36, 0.86], [2.15, 1.86, 7.23], [7.89, 7.24, 1.83], [0.01, 8.88, 5.92], [10.2, 6.2, 0.84], [6.14, 2.22, 9.95], [8.9, 0.4, 6.08], [6.72, 5.12, 6.22], [1.45, 7.59, 10.12], [6.41, 6.88, 11.12], [9.56, 4.97, 3.43], [1.26, 4.77, 2.92], [3.77, 2.83, 2.91], [3.0, 6.07, 1.31], [3.3, 5.57, 6.93], [6.44, 9.31, 4.52], [4.6, 7.99, 2.63], [0.01, 10.18, 3.39], [9.08, 0.8, 3.61], [9.13, 7.79, 10.36], [8.75, 9.21, 5.34], [3.82, 5.42, 3.95], [3.4, 8.22, 8.68], [10.0, 7.77, 3.44], [9.5, 9.81, 7.86], [0.51, 2.47, 9.12], [4.01, 8.43, 0.03], [10.13, 9.54, 1.13], [6.69, 7.74, 7.47], [5.17, 3.98, 7.85], [2.57, 10.68, 8.78], [0.74, 9.76, 10.78], [0.83, 6.87, 7.64], [8.14, 9.97, 2.85], [3.48, 2.68, 9.69], [4.23, 9.79, 6.63]], "Si": [[9.78, 8.85, 6.55], [0.77, 2.64, 7.49], [6.52, 3.98, 1.62]], "Ta": [[7.83, 10.94, 4.61], [1.84, 3.26, 10.27], [6.72, 0.99, 0.05], [11.09, 5.8, 6.51], [2.56, 9.22, 10.06], [5.75, 8.82, 6.23], [8.11, 4.74, 4.52], [8.11, 11.11, 8.02], [1.01, 10.05, 1.54], [1.28, 9.49, 4.63], [8.21, 6.31, 11.19], [3.17, 0.21, 7.1], [4.82, 4.85, 6.12], [9.62, 11.19, 1.99], [8.21, 8.05, 3.43], [2.94, 4.44, 2.3], [4.75, 1.62, 4.04], [4.57, 6.55, 0.26]]}}, "density": {"method": "The volume that VASP's r²SCAN+rVV10 gave after the learned potential's quench.", "known_error": "It was 4% from the measured density (root mean square) in 45 oxide glasses and dense films.", "g_per_cm3": 6.47}, "thermal_conductivity": {"method": "Calculated by the harmonic theory of Allen and Feldman, in r²SCAN+rVV10 without spin, by our plane-wave PAW DFT code. That relaxed the cell's atoms again at its volume, to 0.003 eV/Å, and found its force constants by perturbation theory, at 500 eV and Γ. They were interpolated to 4×4×4 wavevectors, with the long-ranged forces of the Born charges. A mode's diffusivity sums its couplings to the others by the heat flux, and we gave that sum's delta function a Gaussian's standard deviation of 1.2 meV, which is four spacings of the lower half of the modes. The modes have Bose–Einstein statistics, and the structure is frozen at every temperature. Anharmonicity, the long free paths of sound waves, any electrons' heat and a film's interfaces are left out.", "known_error": "It usually reads low, and it failed its check on films. For about 55 bulk oxide glasses at room temperature, it gave a median 0.8 of the measured value, and 0.65 to 1.1 for eight in ten. About a quarter of those were measured as diffusivities, which we multiplied by our own heat capacities. For 19 oxide and nitride films the median was 0.8 too, but that range was 0.5 to 1.6, and it predicted the changes between one laboratory's films no better than assuming none. In–Zn and In–Ga–Zn oxides read 0.45 to 0.75, and no oxide of Hf or Zr could be checked. Other temperatures are nearly unchecked, and the cold values can be much lower still, as Si₃N₄'s was at 100 K.", "at_300_k_w_per_m_k": 0.581, "along_x_y_and_z_at_300_k_w_per_m_k": [0.574, 0.565, 0.604], "by_temperature_w_per_m_k": {"100 K": 0.323, "150 K": 0.421, "200 K": 0.49, "250 K": 0.542, "300 K": 0.581, "400 K": 0.634, "500 K": 0.667, "600 K": 0.687}}, "dielectric_response": {"method": "Perturbation theory in r²SCAN+rVV10 by our DFT code, on a shifted 2×2×2 mesh, with the ions' part from the harmonic modes at Γ. One soft mode can dominate that part in a cell.", "known_error": "These weren't themselves checked against measurements. In 356 oxide cells both constants were a median 2% above those of a method in VASP, whose static constant erred by about 25% against measured oxides. That one was 1.6 to 1.8 times too high for five of nine films with much La or Zr, and only 0.4 to 0.6 of the four highest measured constants, those of Nb₂O₅, SrTa₂O₆, LaLuO₃ and a bismuth borate.", "electronic_dielectric_constant": 3.63, "static_dielectric_constant": 13.4, "mean_born_charges_e": {"Ge": 3.78, "Hf": 5.1, "O": -2.25, "Si": 3.92, "Ta": 5.69}}, "run_times": ["r²SCAN+rVV10 relaxation, perturbation theory with a field and Allen–Feldman sums in our DFT code (96 atoms): 614 s on 16 vCPUs (AMD EPYC)."]}